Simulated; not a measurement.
{"fragment": "CHCHCH", "formula": "C3H3", "face": "hexagonal MoSi₂(10-11)", "about": "Part of a network of reactions for the thermal atomic layer deposition of MoSi2 on itself. The slab was cut from the crystal at rev-vdW-DF2's lattice (a = 4.612, c = 6.600 Å), and is 6.8 Å thick, with its lowest 45% of atoms held and Si outermost. In rev-vdW-DF2 it had the lowest surface energy, by only 0.7%, of 24 endings of 6 low-index faces that aren't polar, each in its smallest cell, at chemical potentials midway between those of the film's equilibria with its two neighbouring solids. In rev-vdW-DF2's tests of this slab with Cl, CO and an adatom, a finer k-mesh than the energies' moved an energy of adsorption by up to 0.02 eV (1.5%), a wider cell (where the site was the same) by 0.02 eV (1.3%), and more held layers by 0.03 eV (2.0%), where the percentages are of those energies' mean size. The solid MoSi2 of a cycle's reactions is the usual form, against which this one's static energy is +0.028 eV an atom in rev-vdW-DF2. The film is taken to be this form of the crystal, though it may grow in another, or be amorphous.", "method": "Plane-wave PAW DFT. rev-vdW-DF2 made the structures and vibrations, from starts that learned potentials proposed, and r²SCAN+rVV10, optB88-vdW and RPBE are single points on those structures. optB88-vdW is close kin to rev-vdW-DF2, so their agreement shows little, and RPBE has no dispersion, so it binds large fragments too weakly. A star marks what is adsorbed. Each fragment is alone in its cell on a clean face, where a film that grows is crowded and rough. Energies are electronic, with no zero-point energy unless they say so. The slab is Mo18Si42, with its lowest 27 atoms held, in a cell of 1.07 nm² by 22.5 Å, with a dipole correction. Its k-mesh is 2×2 shifted for structures and 3×3 for energies, which are extrapolated from a Gaussian smearing of 0.2 eV. Each energy had a search for lower electronic states. rev-vdW-DF2's also tested for a magnet, and the other methods have spin only where it found one. Free molecules and solids were relaxed in rev-vdW-DF2 too, in cells and meshes of their own, and each method has one cutoff for them and the slab. Atoms count as bonded within 1.22 times the sum of their covalent radii plus 0.1 Å, and hollows of different stacking aren't told apart. Wavenumbers are with the slab held still, so by the reduced mass the stretch of a bond to one of its atoms is too low, by up to about half where that atom is much the lighter.", "search": "The learned potential PET-MAD relaxed 112 starts, which were made by docking it at random sites. It then tried 64 changes to the lowest. Another learned potential relaxed 144 more starts. DFT relaxed 2 of the proposed structures.", "known_errors": ["Against 9 binding energies of H, O and small molecules on Ru, Rh and Ir, derived from measurements, the mean absolute error was 0.33 eV (29% of the mean size) in rev-vdW-DF2, 0.49 (43%) in r²SCAN+rVV10, 0.33 (29%) in optB88-vdW and 0.29 (25%) in RPBE. In rev-vdW-DF2, all of them were too strong. RPBE's error is mostly that of NH₃ and two alkanes, which it binds too weakly or not at all. In rev-vdW-DF2, 7 differences between them of over 0.2 eV (0.61 on average) were 25% off, and 100% had the right sign. So rev-vdW-DF2 missed our pass mark (0.2 eV and 25%, with differences under 50% off and 85% right in sign). Trends between faces are barely tested. No measured case had a halogen, a precursor or a large ligand, or was on Mo or a compound.", "A random 75 early fragments were searched again, about three times as hard and from another seed. In rev-vdW-DF2 that found a state over 0.1 eV lower (3% of a mean formation energy) in 6 of them, by at most 0.8 eV. The larger ones among them had had about 50 to 65 starts on PET-MAD, where later ones have 112."], "first_starts_that_became_something_else_on_PET-MAD": {"cyclo[CHCHCH]*": 5, "CHCCH* + H*": 2}, "formation_energy_eV": {"reaction": "3 CH4(g) → CHCHCH* + 4.5 H2(g)", "rev-vdW-DF2": 2.33, "r²SCAN+rVV10": 2.62, "optB88-vdW": 2.32, "RPBE": 3.53, "range": "1.21 eV, 45% of their mean size (0.30 eV without RPBE)", "signs": "agree"}, "in_rev-vdW-DF2": {"bonded": "C to 1 Mo and 1 Si (×2)", "bonds_to_the_slab_Å": {"C1–Si(s)": [1.86], "C1–Mo(s)": [2.39], "C5–Si(s)": [1.87], "C5–Mo(s)": [2.38]}, "own_bonds_Å": {"C1–H2": 1.09, "C1–C3": 1.44, "C3–H4": 1.1, "C3–C5": 1.4, "C5–H6": 1.09}, "bader_charge_e": -1.72, "bader_charges_e": {"C1": -0.91, "H2": 0.03, "C3": -0.05, "H4": 0.04, "C5": -0.87, "H6": 0.05}, "work_function_eV": {"clean": 5.07, "with_it": 4.68}, "d_band_centre_of_the_bonded_atoms_when_clean_eV": -0.19, "largest_move_of_a_slab_atom_Å": 0.5, "wavenumbers_cm-1": "206 245 330 442 461 564 674 748 816 941 1006 1141 1254 1288 1406 2949 3037 3046", "poses_and_their_eV_above_it_on_the_structures_mesh": [["C to 1 Mo and 1 Si (×2)", 0.0], ["C to 2 Si; C to 1 Mo; C to 1 Mo and 1 Si", 0.58]], "structure_Å": "C1 0.00 0.00 0.54; H2 0.69 -0.57 1.17; C3 -0.21 1.34 1.01; H4 0.58 1.69 1.70; C5 -1.28 2.22 0.82; H6 -1.31 3.08 1.50; Mo(s) 1.04 0.29 -1.59; Si(s) -1.24 -0.95 -0.47; Mo(s) -0.37 3.16 -1.17; Si(s) -2.91 1.67 0.08"}, "run_times": ["a search for a fragment's poses with the learned potential PET-MAD (66 atoms): 725 s on 16 vCPUs (Intel Xeon).", "relaxations with a learned potential, and not DFT (66 atoms): 19 s on one shared H100.", "rev-vdW-DF2 relaxation of a slab, 3 runs (60 to 66 atoms): 35 to 96 s each on 16 vCPUs (AMD EPYC, Intel Xeon).", "rev-vdW-DF2 single point on a slab, with a search for lower electronic states, 3 runs (60 to 66 atoms): 17 to 202 s each on 16 vCPUs (AMD EPYC, Intel Xeon).", "r²SCAN+rVV10 single point on a slab, with a search for lower electronic states, 2 runs (60 to 66 atoms): 61 to 286 s each on 16 vCPUs (AMD EPYC, Intel Xeon).", "optB88-vdW single point on a slab, with a search for lower electronic states, 2 runs (60 to 66 atoms): 72 to 101 s each on 16 vCPUs (Intel Xeon).", "RPBE single point on a slab, with a search for lower electronic states, 2 runs (60 to 66 atoms): 31 to 34 s each on 16 vCPUs (Intel Xeon).", "rev-vdW-DF2 force constants of an adsorbate by finite differences in the DFT code (66 atoms): 363 s on 16 vCPUs (AMD EPYC)."]}